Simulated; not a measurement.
{"formula": "NbZn", "space_group": "P4/mmm", "property": "Bader charges", "method": {"name": "r²SCAN, with Bader's analysis of the density", "program": "our DFT code", "known_error": "In our tests on over 100 crystals, our DFT code's and VASP's mean charges of an element differed by 0.01 e in the median, and by about 0.3 e at most, in perchlorates, where our DFT code's match a calculation with all the electrons."}, "notes": ["A Bader charge is not an oxidation state: in a salt it's usually smaller, and in an alloy it also counts how the atoms share the space.", "Our own script averages the atoms' charges, and gives any maximum of the density on a bond between two like atoms of a non-metal or metalloid to those atoms.", "Electrons between the atoms, as in an electride, count as an atom's unless the density has a maximum there."], "structure": {"cell": {"a": 2.833, "c": 3.955}, "sites": [["Nb", "1a", 0, 0, 0], ["Zn", "1d", 0.5, 0.5, 0.5]], "relaxed_in": "r²SCAN", "starting_structure": "a calculated one from the Alexandria database"}, "values": {"mean_charges_e": {"Nb": 0.59, "Zn": -0.59}, "mean_basin_volumes_Å3": {"Nb": 16.1, "Zn": 15.6}}, "ground_state": {"method": "r²SCAN", "program": "our DFT code", "energy_above_hull_meV_per_atom": 67, "magnetic_order": "none"}, "run_times": {"this_property": ["Our DFT code, r²SCAN single point with Bader charges (2 atoms, 6,358 k-points): 11 s on 4 vCPUs (AMD EPYC)."]}}